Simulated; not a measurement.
{"formula": "CaBiO2Cl", "space_group": "P2_1/m", "property": "dielectric response", "method": {"name": "r²SCAN perturbation theory, at 0 K", "program": "dft", "known_error": "In our tests of r²SCAN on salts of Pb or Bi, without spin–orbit coupling, the static permittivity was typically 17% from the measured one and up to 68% (12 crystals), and no electronic permittivity under 10 was compared with a measurement."}, "notes": ["The indices and the reflectance, at normal incidence, hold well below the gap and above the vibrations, and the polarisability is by Clausius and Mossotti's relation. A single permittivity is a mean over directions, and the single index and the reflectance follow from the mean electronic permittivity. The principal indices are listed lowest first, and the birefringence is their spread.", "Tensors have x along a and y in the plane of a and b, and a Born tensor is that of the atom at its site's listed position, with a row for each direction of the field. An element's sites are numbered in the structure's order.", "The listed frequencies are harmonic, at Γ and transverse, with each degenerate set given once. Stability away from Γ wasn't calculated.", "The remaining notes are on the crystal's structure and ground state.", "With spin–orbit coupling a gap in r²SCAN is usually too narrow, so it needn't be nearer the real one than the gap without."], "values": {"static_permittivity": 12.8, "electronic_permittivity": 3.78, "ionic_permittivity": 8.99, "refractive_index": 1.94, "principal_refractive_indices": [1.85, 1.978, 2.001], "birefringence": 0.15, "reflectance_below_the_gap": 0.103, "electronic_polarisability_Å3_per_formula_unit": 11.4, "static_permittivity_tensor": [[7.3, 0, -1.46], [0, 18.8, 0], [-1.46, 0, 12.2]], "electronic_permittivity_tensor": [[3.5, 0, -0.18], [0, 4.0, 0], [-0.18, 0, 3.83]], "born_charges_e": [{"site": "Ca", "mean": 2.46, "tensor": [[2.24, 0, -0.14], [0, 2.44, 0], [-0.03, 0, 2.71]]}, {"site": "Bi", "mean": 3.57, "tensor": [[2.65, 0, -0.49], [0, 4.55, 0], [-0.54, 0, 3.52]]}, {"site": "O1", "mean": -2.39, "tensor": [[-1.82, 0, 0.56], [0, -3.67, 0], [0.89, 0, -1.67]]}, {"site": "O2", "mean": -2.22, "tensor": [[-1.49, 0, -0.08], [0, -2.1, 0], [-0.37, 0, -3.09]]}, {"site": "Cl", "mean": -1.42, "tensor": [[-1.57, 0, 0.15], [0, -1.22, 0], [0.06, 0, -1.48]]}], "infrared_active_frequencies_cm-1": [70, 87, 111, 129, 192, 222, 275, 305, 389, 421, 442, 560], "permittivity_that_each_adds": [2.55, 0.7, 0.8, 0.03, 0.67, 0.64, 0.38, 2.34, 0.2, 0.01, 0.46, 0.21], "other_optical_frequencies_cm-1": [80, 86, 95, 131, 135, 173, 188, 200, 264, 277, 321, 403, 475, 520, 592], "highest_polar_longitudinal_frequency_cm-1": 621}, "structure": {"cell": {"a": 6.432, "b": 4.106, "c": 7.758, "beta": 104.89}, "sites": [["Ca", "2e", 0.1727, 0.25, 0.4219], ["Bi", "2e", 0.1769, 0.25, 0.9076], ["O", "2e", 0.9725, 0.25, 0.098], ["O", "2e", 0.9906, 0.25, 0.6454], ["Cl", "2e", 0.5593, 0.25, 0.3187]], "relaxed_in": "r²SCAN", "starting_structure": "a calculated one from the Materials Project"}, "ground_state": {"method": "r²SCAN", "program": "dft", "energy_above_hull_meV_per_atom": 0, "magnetic_order": "none"}, "notes_on_the_results": {"notes": ["Of the 8.99 that the ions add to the mean permittivity, 2.55 comes from the vibration at 70 cm⁻¹ (kinetic energy 83% Cl and 16% Bi), 2.34 from that at 305 cm⁻¹ (84% O and 13% Ca) and 0.80 from that at 111 cm⁻¹ (82% Cl). The polar vibrations' mean frequency, weighted by what each adds and taken over inverse squares, is 110 cm⁻¹.", "The lowest optical vibration's kinetic energy is 83% Cl and 16% Bi, and the highest one's 95% O.", "The structure's symmetry forbids piezoelectricity.", "The remaining notes are on the crystal's structure and ground state.", "Without spin–orbit coupling, a wide gap in r²SCAN of an oxide of Bi is typically within about 10% of the measured edge of absorption."]}, "run_times": {"this_property": ["r²SCAN DFPT Γ-point phonons, permittivity and Born charges with their ground state (10 atoms, 50 k-points, further k-points of its own for the field's response): 23 s on 16 vCPUs (AMD EPYC)."]}}